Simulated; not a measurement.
{"formula": "CaSb2Te4", "space_group": "R-3m", "property": "phonon spectrum", "method": {"name": "harmonic phonons by finite displacements in r²SCAN+rVV10", "program": "The DFT code for the forces and phonopy 4.13 for the interpolation, with our own scripts for the force constants and sums", "known_error": "In our tests of r²SCAN on insulators without moments, the highest optical frequency at Γ, without any longitudinal shift, was typically 1.3% from the measured one (91 crystals) and the entropy at 298 K 1.2% (62), with nine in ten within about 6 and 4%, but one soft polar mode was 30% too low."}, "notes": ["The force constants are from frozen waves at 4 distinct wavevectors, on a superlattice that is at least 8 Å across.", "The LO–TO splitting is from Born charges and ε∞ found by perturbation theory with r²SCAN.", "The optical frequencies at Γ are without the shift of the longitudinal modes.", "The sums over the modes are given whether or not the crystal survives to each temperature, and leave out anharmonicity and thermal expansion.", "An instability between the calculated wavevectors could be missed, as could a weak one to a uniform strain.", "The Debye temperature is that of a Debye spectrum with the same mean frequency, and can lie far from the usual one, which rests on the sound waves.", "The dispersion's lines are in the reciprocal axes of the conventional cell, and run from Γ up to the wave that doubles the primitive cell. A point with * is interpolated, which is least sure for the lowest branches, and can make a real mode imaginary. At ζ = 0 the longitudinal modes have their shift for that direction. On a superlattice under 10 Å across, a low mode with * can be off by half or more, as one was in our test of HfVGe.", "Wavevectors q are in the reciprocal axes of the conventional cell.", "The values leave out spin–orbit coupling.", "The remaining notes are on the crystal's structure and ground state.", "The ground state's two gaps alone don't show whether spin–orbit coupling has inverted the bands.", "Without spin–orbit coupling, a narrow gap in r²SCAN+rVV10 of a compound of Sb, Te, Hg or Tl can be too wide as well as too narrow.", "With spin–orbit coupling a gap in r²SCAN+rVV10 is usually too narrow, unless the bands are inverted, so it needn't be nearer the real one than the gap without."], "caution": "Some of these results are doubtful; see the notes after them.", "values": {"has_imaginary_modes": false, "highest_frequency_cm-1": 226, "optical_frequencies_at_gamma_cm-1": [32, 32, 51, 61, 61, 86, 86, 93, 102, 102, 111, 111, 119, 162, 162, 164, 174, 206], "highest_longitudinal_frequency_at_gamma_cm-1": 226, "frequencies_at_zone_boundary_cm-1": {"q = (0, 0, 3/2)": [16, 16, 22, 29, 29, 44, 65, 65, 80, 80, 100, 107, 107, 108, 108, 118, 162, 162, 172, 174, 226], "q = (1/2, 0, 1/2)": [46, 50, 55, 58, 68, 71, 75, 76, 82, 91, 93, 97, 97, 103, 104, 111, 145, 150, 168, 174, 198], "q = (0, 1/2, 1)": [50, 52, 53, 56, 69, 70, 74, 76, 78, 92, 95, 98, 99, 100, 104, 111, 147, 148, 168, 174, 198]}, "dispersion_cm-1": {"(ζ, 0, 0)": {"ζ = 0": [0, 0, 0, 32, 32, 51, 61, 79, 86, 86, 93, 102, 111, 111, 119, 135, 162, 164, 174, 178, 206], "ζ = 3/8*": [47, 50, 50, 55, 67, 67, 76, 81, 83, 92, 93, 95, 102, 104, 112, 118, 146, 150, 167, 174, 195], "ζ = 3/4*": [38, 45, 48, 48, 61, 61, 69, 82, 85, 89, 97, 98, 103, 107, 127, 135, 149, 153, 165, 178, 189], "ζ = 9/8*": [24, 31, 34, 37, 44, 51, 63, 80, 81, 92, 99, 104, 107, 114, 120, 127, 162, 163, 165, 179, 201], "ζ = 3/2": [50, 52, 53, 56, 69, 70, 74, 76, 78, 92, 95, 98, 99, 100, 104, 111, 147, 148, 168, 174, 198]}, "(ζ, ζ, 0)": {"ζ = 0": [0, 0, 0, 32, 32, 51, 61, 79, 86, 86, 93, 102, 111, 111, 119, 135, 162, 164, 174, 178, 206], "ζ = 1/6*": [41, 47, 54, 55, 61, 67, 71, 79, 84, 91, 94, 98, 99, 106, 131, 134, 143, 147, 167, 178, 187], "ζ = 1/4*": [51, 52, 59, 64, 69, 70, 75, 79, 88, 88, 90, 98, 99, 100, 118, 121, 135, 136, 172, 178, 188], "ζ = 1/3*": [52, 54, 58, 63, 70, 76, 76, 88, 88, 91, 91, 95, 101, 106, 112, 112, 127, 129, 177, 182, 182], "ζ = 1/2": [50, 52, 53, 56, 69, 70, 74, 76, 78, 92, 95, 98, 99, 100, 104, 111, 147, 148, 168, 174, 198]}, "(0, 0, ζ)": {"ζ = 0": [0, 0, 0, 32, 32, 51, 61, 61, 86, 86, 98, 102, 102, 111, 111, 119, 162, 162, 172, 174, 226], "ζ = 3/8*": [6, 6, 8, 32, 32, 50, 61, 61, 85, 85, 98, 103, 103, 111, 111, 119, 162, 162, 172, 174, 226], "ζ = 3/4*": [11, 11, 14, 31, 31, 48, 63, 63, 83, 83, 99, 104, 104, 111, 111, 118, 162, 162, 172, 174, 226], "ζ = 9/8*": [15, 15, 20, 30, 30, 45, 64, 64, 81, 81, 99, 106, 106, 109, 109, 118, 162, 162, 172, 174, 226], "ζ = 3/2": [16, 16, 22, 29, 29, 44, 65, 65, 80, 80, 100, 107, 107, 108, 108, 118, 162, 162, 172, 174, 226]}}, "density_of_states": {"bin_width_cm-1": 20, "percent_of_modes": [0, 3, 16, 18, 21, 14, 7, 7, 10, 5, 0, 0]}, "mean_frequency_cm-1": 101, "mean_frequency_by_element_cm-1": {"Ca": 165, "Sb": 91, "Te": 90}, "debye_temperature_of_the_mean_frequency_K": 194, "widest_gap_cm-1": 0, "zero_point_energy_meV_per_atom": 18.8, "vibrational_free_energy_meV_per_atom": {"50 K": 17, "100 K": 10, "200 K": -20, "298 K": -62, "600 K": -235, "1000 K": -524}, "vibrational_entropy_J_per_K_mol_atoms": {"50 K": 8.3, "100 K": 20.4, "200 K": 36.0, "298 K": 45.6, "600 K": 62.8, "1000 K": 75.5}, "isochoric_heat_capacity_J_per_K_mol_atoms": {"50 K": 13.5, "100 K": 20.6, "200 K": 23.7, "298 K": 24.4, "600 K": 24.8, "1000 K": 24.9}, "isochoric_specific_heat_at_298_K_J_per_g_K": 0.215, "mean_on_site_force_constant_N_per_m": {"Ca": 67, "Sb": 71, "Te": 68}, "rms_displacement_along_one_axis_at_298_K_Å": {"Ca": 0.108, "Sb": 0.121, "Te": 0.107}, "rms_displacement_along_one_axis_at_0_K_Å": {"Ca": 0.054, "Sb": 0.044, "Te": 0.041}, "rms_displacement_by_axis_at_298_K_Å": {"Ca": {"c": 0.114, "perpendicular to c": 0.105}, "Sb": {"c": 0.136, "perpendicular to c": 0.112}, "Te": {"c": 0.115, "perpendicular to c": 0.102}}}, "structure": {"cell": {"a": 4.341, "c": 42.361}, "sites": [["Ca", "3a", 0, 0, 0], ["Sb", "6c", 0, 0, 0.4254], ["Te", "6c", 0, 0, 0.1309], ["Te", "6c", 0, 0, 0.2885]], "relaxed_in": "r²SCAN+rVV10", "starting_structure": "a calculated one, made by putting other elements into a structure from the Materials Project or the Crystallography Open Database and relaxing it with the learned potential PET-OMat"}, "ground_state": {"method": "r²SCAN+rVV10", "program": "dft", "energy_above_hull_meV_per_atom": 39, "magnetic_order": "none"}, "notes_on_the_results": {"notes": ["The zone's boundary is listed only where a wave doubles the cell. The softest mode there has 57% of its kinetic energy on Te and 38% on Sb, and moves the atoms mostly perpendicular to c. Sb moves furthest.", "The spectrum has no gap wider than 6 cm⁻¹.", "The displacements are rough, since they rest on long waves that slide layers, chains or molecules past one another."]}, "run_times": {"this_property": ["r²SCAN+rVV10 single point (7 atoms, 392 k-points): 16 s on 4 vCPUs (AMD EPYC).", "r²SCAN+rVV10 single point, 28 runs: from 18 s (7 atoms, 392 k-points) to 44 s (14 atoms, 196 k-points) on 16 vCPUs (AMD EPYC), summing to 15 min.", "r²SCAN DFPT permittivity and Born charges with their ground state (7 atoms, 196 k-points, further k-points of its own for the field's response): 29 s on 16 vCPUs (AMD EPYC).", "phonopy, phonon spectrum and thermal properties from given force constants (7 atoms): 2 s on 4 vCPUs (Intel Xeon).", "phonopy, phonon density of states from given force constants (7 atoms): 2 s on 4 vCPUs (Intel Xeon).", "phonopy, phonon dispersion from given force constants (7 atoms): 1 s on 4 vCPUs (Intel Xeon).", "Together these used 4.2 vCPU-hours."]}}